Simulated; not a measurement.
{"formula": "Rb3IrF7", "space_group": "Cm", "property": "band gap", "method": {"name": "HSE06, without phonons or spin–orbit coupling", "program": "The DFT code (and the DFT code for the ground state's spin–orbit coupling)", "known_error": "In our one test on a magnet of a 4d or 5d metal HSE06's gap was about 2 eV wider than the measured one, and in 44 magnetic insulators of 3d metals it missed by 0.7 eV on average."}, "notes": ["Spin–orbit coupling, which is left out, may change this gap.", "An atomic sphere holds only a third to three quarters of a 4d or 5d ion's spin.", "Coordinates of k are in the reciprocal axes of the conventional cell.", "The remaining notes are on the crystal's structure and ground state.", "The magnetic orders were compared without spin–orbit coupling, which is strong on Ir, and can change which is lowest.", "r²SCAN can choose the wrong magnetic order, or give one to a crystal that really has none."], "caution": "The crystal's structure or ground state is in some doubt; see the notes after the results.", "values": {"band_gap_eV": 2.26, "gap_type": "direct", "valence_top_at": "zone-boundary point k = (0, 1, 0)", "conduction_bottom_at": "zone-boundary point k = (0, 1, 0)", "least_direct_gap_eV": 2.26, "band_gap_with_spin_orbit_eV": null, "sizes_of_the_largest_moments_within_atomic_spheres_μB": {"Ir": 0.54}}, "structure": {"cell": {"a": 7.493, "b": 8.074, "c": 7.185, "beta": 107.39}, "sites": [["Rb", "2a", 0, 0, 0], ["Rb", "4b", 0.1133, 0.2649, 0.5408], ["Ir", "2a", 0.5012, 0, 0.0467], ["F", "2a", 0.3929, 0, 0.2704], ["F", "2a", 0.6031, 0, 0.8222], ["F", "2a", 0.9103, 0, 0.6044], ["F", "4b", 0.1724, 0.33, 0.1803], ["F", "4b", 0.3293, 0.1676, 0.908]], "relaxed_in": "r²SCAN", "starting_structure": "a calculated one from the Alexandria database"}, "ground_state": {"method": "r²SCAN", "program": "The DFT code, and the DFT code for spin–orbit coupling, in r²SCAN's locally collinear form", "energy_above_hull_meV_per_atom": 51, "band_gap_eV": 0.64, "band_gap_with_spin_orbit_eV": 0.79, "magnetic_order": "ferromagnetic", "kind_of_order_is_decided_in_this_method": false}, "notes_on_the_results": {"notes": ["Both edges belong to the minority spin.", "The conduction bands are as low at Γ, to within 0.01 eV.", "HSE06 with spin–orbit coupling isn't set up here for magnets. The change that the coupling makes in r²SCAN would leave a gap of 2.41 eV, but what it does to this partly filled shell there needn't hold in HSE06.", "The remaining notes are on the crystal's structure and ground state.", "The crystal's relaxation moved far from the starting structure.", "The magnetic order is undecided, since the lowest states are too close to rank with confidence.", "Spin–orbit coupling takes the ground state's largest spin moment from 0.52 to 0.08 μB.", "The two runs' gaps are 0.82 eV with the coupling and 0.67 eV without it, and the gap that is given adds that change to the ground state's own.", "With spin–orbit coupling, Ir's spin density can point many ways within each atom, and r²SCAN has no unique form for that. The run with it takes the locally collinear form, which follows the spin's direction at each point. The gap and Ir's spin can depend strongly on that choice, and on the code. The projected form, which is the DFT code's default and takes only the spin along one axis, tends to give narrower gaps, and the multicollinear form wider ones. None is known to be the most accurate."]}, "run_times": {"this_property": ["HSE06 single point with band energies (11 atoms, 45 k-points, bands at 6 k-points, spin-polarised): 57 s on 16 vCPUs (Intel Xeon)."]}}